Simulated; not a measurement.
{"formula": "ZrRuIrSn", "space_group": "I-4m2", "property": "Mössbauer parameters", "of": {"nucleus": "193Ir"}, "method": {"name": "r²SCAN", "program": "dft", "known_error": "These runs use's own PAW data, which differ from the ground state's."}, "notes": ["Spin–orbit coupling is left out, which can move the gradients at and beside Ir and Sn. In our tests it moved some heavy elements' by next to nothing, and Bi's in Bi₂Se₃ by over half."], "values": {"sites": {"Ir": {"isomer_shift_mm_per_s": -0.22, "quadrupole_splitting_mm_per_s": 1.25, "Vzz_1e21_V_per_m2": 8.08, "asymmetry": 0, "Vzz_axis": "along c"}}}, "structure": {"cell": {"a": 4.361, "c": 7.134}, "sites": [["Zr", "2a", 0, 0, 0], ["Ru", "2c", 0, 0.5, 0.25], ["Ir", "2d", 0, 0.5, 0.75], ["Sn", "2b", 0, 0, 0.5]], "relaxed_in": "r²SCAN", "starting_structure": "a calculated one from the Alexandria database"}, "ground_state": {"method": "r²SCAN", "program": "dft", "energy_above_hull_meV_per_atom": 93, "magnetic_order": "none"}, "notes_on_the_results": {"notes": ["The parameters are for atoms at rest. Velocities are for the γ ray of 73 keV. The splitting has the sign of eQVzz, for the ground level's tabulated quadrupole moment Q of +751 mb (Stone, IAEA, INDC(NDS)-0833, 2021).", "By Löwdin's projections in the DFT code, Ir's d orbitals hold 8.12 electrons, and dxy + dx²−y² − (dxz + dyz)/2 − dz² is −0.09, with z along the axis of Vzz. These counts move charge from anions to cations, so they compare only between sites with like neighbours, and to about 0.03 electron. A positive imbalance makes Vzz more positive, but uneven p orbitals, which aren't counted, often outweigh it.", "The isomer shift is against Ir metal, from the density at the nucleus by a straight line that is fitted to the measured shifts of 7 sites. So few sites make the known error itself unsure, and five of them are complex ions, which we calculated in salts of our own choice."]}, "run_times": {"this_property": ["r²SCAN single point with electric field gradients (4 atoms, 15,552 k-points): 3.0 min on 4 vCPUs (Intel Xeon).", "r²SCAN single point with electric field gradients on a coarser k-mesh as a check (4 atoms, 19×19×19 k-mesh): 93 s on 4 vCPUs (Intel Xeon).", "r²SCAN single point (4 atoms, 15×15×15 k-mesh): 69 s on 4 vCPUs (Intel Xeon).", "Together these used 23 vCPU-minutes."]}}